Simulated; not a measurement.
{"formula": "YMg11Au", "space_group": "C2/m", "property": "optical response and colour of a metal", "method": {"name": "r²SCAN", "program": "dft", "known_error": "In our tests on 21 metals, its reflectance near 633 nm missed the measured one by 4 percentage points in the median, but by 19 to 28 in copper, TiN and AuAl₂, and in an earlier test by 38 in VN."}, "notes": ["The spectrum is that of independent particles, without local fields or spin–orbit coupling. The free electrons' damping isn't calculated, but taken as 0.1 eV. The transitions between bands are smeared by 0.1 eV, and their lifetimes, which would smooth peaks and dips, are left out.", "A reflectance is a flat surface's at normal incidence, and the colour is that of its mirror reflection in daylight. They and ε are means over polarisations. The film is free-standing and has that mean ε, and the sunlight is AM1.5G. The sphere is far smaller than the wavelength, and a value for a range is a mean over photon energy. The dip is the lowest clear local minimum from 390 to 750 nm, and its place is only rough.", "The lowest plasmon is taken as the first energy at which ε₁ rises through zero with an ε₂ under 2, or under 5 if that zero is sharp. The strongest peak of energy loss can lie far higher. Over 8 eV ε₁ often grazes zero, so the plasmon can be many eV wide, and another zero could have counted. Its energy hasn't been tested against measurement."], "values": {"unscreened_plasma_energy_of_free_electrons_eV": 4.45, "least_unscreened_plasma_energy_over_polarisations_eV": 4.1, "polarisation_of_plasmon_and_onset": "in the direction in which the crystal conducts best", "lowest_plasmon_eV": 10.92, "interband_onset_eV": null, "reflectance_percent": {"450 nm": 77, "550 nm": 74, "633 nm": 73, "650 nm": 74}, "permittivity_at_633_nm": {"ε1": -18, "ε2": 22}, "dip_in_reflectance": {"wavelength_nm": 600, "reflectance_percent": 73}, "interband_ε2": {"0.5 eV": 111, "0.75 eV": 71, "1 eV": 51, "1.25 eV": 37, "1.5 eV": 33, "2 eV": 21, "3 eV": 7.1, "5 eV": 1.7}, "plasmonic_quality_−ε1/ε2_at_633_nm": 0.84, "colour_CIELAB": {"L*": 89, "a*": 0, "b*": -2, "C*": 2}, "sunlight_absorbed_by_an_opaque_piece_percent": 24, "daylight_through_a_10_nm_film_percent": 19, "width_of_hyperbolic_range_eV": 0.0, "absorption_of_a_small_sphere_in_water_um2_per_um3": {"400 to 700 nm": 11, "700 to 1350 nm": 3.1}, "mean_interband_ε2_from_800_to_2500_nm": 57}, "structure": {"cell": {"a": 5.712, "b": 14.323, "c": 7.604, "beta": 110.92}, "sites": [["Y", "2a", 0, 0, 0], ["Mg", "2c", 0, 0, 0.5], ["Mg", "4e", 0.25, 0.25, 0], ["Mg", "8j", 0.0988, 0.3972, 0.2162], ["Mg", "8j", 0.1848, 0.1703, 0.3573], ["Au", "2d", 0, 0.5, 0.5]], "relaxed_in": "r²SCAN", "starting_structure": "a calculated one from the Alexandria database"}, "ground_state": {"method": "r²SCAN", "program": "dft", "energy_above_hull_meV_per_atom": 26, "magnetic_order": "none"}, "notes_on_the_results": {"notes": ["The free electrons' plasma energy is 4.45 eV (5.1 along a, 4.1 along b and 4.1 perpendicular to the ab plane). The plasmon is given for light polarised in the direction in which the crystal conducts best. With the transitions between bands, the lowest plasmon lies at 10.92 eV, where that polarisation's ε₁ rises through zero and ε₂, with the free electrons' part, is 0.31.", "For light polarised in the direction in which the crystal conducts best, the ε₂ of the transitions between bands is already over 1 at 0.3 eV, the lowest energy that is looked at, so no onset is given. A clear window, in which it stays under 1 just above the plasmon, is looked for only where the plasmon lies under 5 eV.", "At 633 nm, depending on the polarisation, the reflectance runs from 72 to 75%, a contrast of 3 points.", "The absorption of a small sphere of it in water has no strong, clear peak between 0.5 and 5 eV, but rises to 281 μm² per μm³ by 5 eV. The sphere's plasmon needs ε₁ near −3.5 and a small ε₂."]}, "run_times": {"this_property": ["r²SCAN single point with independent-particle optics (13 atoms, 240 k-points, 160 bands, k·p interpolation between the k-points): 79 s on 16 vCPUs (AMD EPYC)."]}}